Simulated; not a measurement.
{"stack_from_the_bottom_up": "Rh(111) | 1 atomic plane of W(110) | Rh(111)", "subject": "The electrical resistance and the adhesion of a thin crystalline layer between two conductors, as at the floor of a via in a chip's wiring.", "series": ["Conductors on both sides of 1 atomic plane of W(110) (what changes is the conductor, and with it the match of the lattices)", "Films of W(110) between two crystals of Rh(111) (what changes is the film's thickness)"], "method": {"structure": "Plane-wave PAW r²SCAN in our DFT code, at 0 K, with a smooth cutoff centred on 450 eV and no spin–orbit coupling. The slab has 65 atoms and 37 Å², with vacuum beyond it and a dipole correction. Its crystals share one plane lattice, at which each bulk was relaxed along the normal. Each lead's outer planes keep that bulk's spacing, and the upper ones move as one block. The rest was relaxed with 22 k-points in the plane and 0.2 eV of Gaussian smearing, without spin.", "search": "The learned potentials PET-MAD-XS and PET-MAD proposed forms, in 540 relaxations and short anneals. Those varied each crystal's translation and twin, and the number of each lead's atoms at its face (by whole formula units), which come from or go to its bulk. 2 of 2 independent searches ended within 0.01 J/m² of PET-MAD's lowest. r²SCAN relaxed 6 forms, and the lowest that kept both leads' crystals whole is given. The faces, their terminations and orientation, and the repeat were chosen, and not searched. The interfaces were kept sharp, so mixing and reaction weren't tried.", "resistance": "Landauer transmission at zero bias between two semi-infinite perfect crystals, from plane-wave PAW DFT in our DFT code, in r²SCAN, PBEsol and LAK (the meta-GGA of Lebeda, Aschebrock and Kümmel), all on one structure. The junction's potential comes from a slab of 125 atoms, with about 15 Å or more of each crystal, k-points that span 38 Å or more, a Gaussian smearing of 0.1 eV and no search for lower electronic states. Each crystal's potential comes from a bulk run of its own. The plane waves fade out smoothly around 450 eV in r²SCAN, 360 eV in PBEsol and 570 eV in LAK. The conductance per area, G, is averaged over the electrons' energies at 300 K, with the atoms at rest, and is summed over 128 inequivalent k-points in r²SCAN, on a fixed mesh of 18×14. With G₁ and G₂ the perfect crystals' ballistic conductances, the specific resistance is 1/G − (1/G₁ + 1/G₂)/2, a formula that takes the arriving electrons' directions to be randomised. 1 fΩ m² is 10⁻¹⁵ Ω m².", "adhesion": "The work of adhesion parts two materials. A bare lead is left with a perfect, pure face, for which any atoms come from or go to its bulk, and a film stays on its other side. The stack has the same layers from both ends, so only its upper side was parted. Each half keeps the stack's plane lattice, and was shaken and relaxed by r²SCAN, with no search for reconstructions. The energies are single points with 46 k-points and 0.15 eV of smearing, extrapolated to none, each with a search for lower electronic states, which tries other magnetic orders in r²SCAN only. PBEsol and RPBE use r²SCAN's structures, scaled evenly to their own mean volume of the two leads."}, "checks_and_errors": {"resistance": "This method missed its lab check. On sharp joins of 27 pairs of elemental metals, the main method differed from the resistances measured in cold, mostly sputtered multilayers by a factor of 1.8 on average, with 16 too high, and several off by over threefold. A magnet counted by a quarter of the sum of its two spins' resistances. Without the 4 pairs that mix most in those samples the mean factor was 1.6. Where two pairs' measurements differ by over 75%, it ordered them rightly 83% of the time. Through a layer of h-BN it was many orders of magnitude under the one measurement, whose transferred sheet may not have been in clean contact. We found no usable measurement for a conducting liner, a residue or a compound's join. As a second code, SIESTA with TBtrans repeated 88 of our smaller junctions in PBEsol, on the same structures and by the same formula. Of those, 53 had a liner or residue, and 81 were drawn at random. It gave no result on 2 more. It hadn't finished 2 more. Our DFT code's whole resistance differed from SIESTA's by a median 1.9%, and by at most 17%.", "adhesion": "Works of adhesion missed our lab check, on 12 similar pairs, nearly all with Cu. Clean cells at 0 K differed from the measurements, most of which were made hot, by 99% of their size on average (10 too high).", "our_tests_of_these_stacks": "In 12 stacks, longer leads with refined k-points moved the resistance by under 4%, but by 9% through graphene. In eight, denser k-points moved the work by under 1%. Relaxing 4 Å more of each lead moved the work by up to 3%, and the resistance by up to 4% in six joins and by 5, 9 and 21% through three crystalline films. In 11 such stacks drawn at random, a search of twice the effort from another seed found a form over 0.01 J/m² lower once, by 0.08 J/m². The match matters more: Mo(001) | TiN(001) | Mo(001) had about three times the resistance and twice the adhesion with Mo[100] along TiN[110], atom for atom, as with their cube axes aligned, at 8:9 cells.", "limits": "The film has no vacancies or grain boundaries, and its atoms are at rest, so it lacks a real film's own resistivity, and its resistance needn't rise with its thickness. A real liner is often amorphous, off its formula or oxidised. A small repeat has no widely spaced misfit dislocations, and fixes the crystals' orientation and strain."}, "layers_in_r²SCAN": {"lower Rh": {"crystal": "fcc", "surface_cells": 6, "principal_strains_in_the_plane_percent": [-0.6, -1.2], "strain_along_the_normal_percent": 0.5}, "W": {"crystal": "bcc", "surface_cells": 5, "principal_strains_in_the_plane_percent": [2.6, 1.2], "height_from_its_lowest_atom_to_its_highest_A": 0.0, "mean_and_largest_distance_of_an_atom_from_its_crystal's_site_A": [0.9, 1.06], "least_angle_between_its_closest_rows_and_those_of_the_crystal_below_deg": 19}, "upper Rh": {"crystal": "fcc", "surface_cells": 6, "principal_strains_in_the_plane_percent": [-0.6, -1.2], "strain_along_the_normal_percent": 0.5, "least_angle_between_its_closest_rows_and_those_of_the_crystal_below_deg": 19, "orientation": "the lower lead's, turned by 180° about the normal"}, "atoms_added_to_the_lower_and_the_upper_lead's_perfect_face": [0, 0]}, "resistance": {"by_method": {"r²SCAN": {"specific_resistance_fOhm_m2": 0.984, "conductance_per_fOhm_m2": 0.6988, "perfect_crystal's_ballistic_conductance_per_fOhm_m2": 2.23, "percent_of_channels_reflected": 68.7, "change_in_the_resistance_on_every_other_k_point_percent": 0.3}, "PBEsol": {"specific_resistance_fOhm_m2": 0.925, "conductance_per_fOhm_m2": 0.7266, "perfect_crystal's_ballistic_conductance_per_fOhm_m2": 2.22, "percent_of_channels_reflected": 67.2, "change_in_the_resistance_on_every_other_k_point_percent": 0.7}, "LAK": {"specific_resistance_fOhm_m2": 1.08, "conductance_per_fOhm_m2": 0.6553, "perfect_crystal's_ballistic_conductance_per_fOhm_m2": 2.26, "percent_of_channels_reflected": 71.0, "change_in_the_resistance_on_every_other_k_point_percent": 0.9}}, "range_across_methods_as_percent_of_their_mean": 15.9, "what_it_adds_to_a_via_of_10_by_10_nm_in_r²SCAN_ohm": 9.84}, "adhesion": {"W | upper Rh": {"work_of_adhesion_J_m2": {"r²SCAN": 6.08, "PBEsol": 6.31, "RPBE": 5.23}, "work_functions_of_the_parted_faces_in_r²SCAN_eV": {"lower half": 5.27, "upper half": 5.17}}}, "with_copper_for_comparison": {"Cu(111) | 1 atomic plane of W(110) | Cu(111)": {"specific_resistance_fOhm_m2": {"r²SCAN": 0.764, "PBEsol": 0.736, "LAK": 0.842}, "work_of_adhesion_J_m2": {"r²SCAN": 4.16, "PBEsol": 4.33, "RPBE": 3.4}}}, "bonds_and_charges_in_r²SCAN": {"lower Rh | W": {"spacing_of_the_two_first_layers_A": 2.17, "their_ranges_of_heights_A": [0.04, 0.0], "pairs_of_the_two_materials": {"Rh-W": {"shortest_A": 2.62, "within_3.44_A": {"per_nm2": 40.7, "mean_A": 2.66}}}, "atoms_at_the_interface": {"lower Rh": {"Rh": {"atoms": 6, "mean_bader_charge_e": -0.26, "mean_hirshfeld_moment_muB": 0.01}}, "W": {"W": {"atoms": 5, "mean_bader_charge_e": 0.66, "mean_hirshfeld_moment_muB": 0.0}}}}, "W | upper Rh": {"spacing_of_the_two_first_layers_A": 2.17, "their_ranges_of_heights_A": [0.0, 0.04], "pairs_of_the_two_materials": {"W-Rh": {"shortest_A": 2.62, "within_3.44_A": {"per_nm2": 40.7, "mean_A": 2.66}}}, "atoms_at_the_interface": {"W": {"W": {"atoms": 5, "mean_bader_charge_e": 0.66, "mean_hirshfeld_moment_muB": 0.0}}, "upper Rh": {"Rh": {"atoms": 6, "mean_bader_charge_e": -0.26, "mean_hirshfeld_moment_muB": -0.01}}}}, "the leads' deeper relaxed planes": {"lower Rh": {"Rh": {"atoms": 12, "mean_bader_charge_e": -0.01, "mean_hirshfeld_moment_muB": 0.06}}, "upper Rh": {"Rh": {"atoms": 12, "mean_bader_charge_e": -0.01, "mean_hirshfeld_moment_muB": -0.06}}}, "net_bader_charge_e_per_nm2": {"lower Rh": -4.5, "W": 9.0, "upper Rh": -4.5}}, "notes": ["The W is partly rebuilt, with its atoms 0.9 Å from its crystal's sites on average, and up to 1.1 Å.", "r²SCAN found moments of up to 0.3 μB in the stack, 0.3 μB in the lower half and 0.4 μB in the upper half, counting the slab's far faces. The other methods' single points lost them, so those moments may be an artefact of r²SCAN."], "structure": {"about": "The relaxed slab. Its first 12 atoms and its next 12 are perfect crystal, which the lower and the upper lead continue.", "cell_A": [[5.335, 0.0, 0.0], [1.3736, 6.9069, 0.0], [0.0, 0.0, 36.0]], "atoms_A": [["Rh", 5.341, 3.063, 8.705], ["Rh", 4.021, 5.365, 8.705], ["Rh", 1.326, 0.761, 8.705], ["Rh", 2.673, 3.063, 8.705], ["Rh", 1.353, 5.365, 8.705], ["Rh", 3.994, 0.761, 8.705], ["Rh", 4.009, 3.829, 6.5], ["Rh", 2.688, 6.131, 6.5], ["Rh", 5.329, 1.526, 6.5], ["Rh", 1.341, 3.829, 6.5], ["Rh", 5.356, 6.131, 6.5], ["Rh", 2.662, 1.526, 6.5], ["Rh", 1.353, 5.365, 26.348], ["Rh", 2.673, 3.063, 26.348], ["Rh", 3.994, 0.761, 26.348], ["Rh", 4.02, 5.365, 26.348], ["Rh", 5.341, 3.063, 26.348], ["Rh", 1.326, 0.761, 26.348], ["Rh", 5.356, 6.131, 28.554], ["Rh", 1.341, 3.829, 28.554], ["Rh", 2.662, 1.526, 28.554], ["Rh", 2.688, 6.131, 28.554], ["Rh", 4.009, 3.829, 28.554], ["Rh", 5.329, 1.526, 28.554], ["Rh", 3.978, 0.778, 15.373], ["Rh", 2.68, 3.044, 15.364], ["Rh", 1.359, 5.368, 15.347], ["Rh", 1.357, 0.78, 15.379], ["Rh", 5.348, 3.063, 15.341], ["Rh", 4.026, 5.37, 15.355], ["Rh", 2.669, 1.535, 13.103], ["Rh", 1.354, 3.84, 13.088], ["Rh", 5.364, 6.143, 13.092], ["Rh", 5.337, 1.53, 13.09], ["Rh", 4.013, 3.839, 13.092], ["Rh", 2.695, 6.143, 13.09], ["Rh", 1.335, 2.297, 10.882], ["Rh", 5.351, 4.599, 10.888], ["Rh", 4.032, 6.9, 10.88], ["Rh", 4.007, 2.296, 10.881], ["Rh", 2.685, 4.6, 10.882], ["Rh", 5.326, -0.004, 10.881], ["W", 5.329, 1.491, 17.527], ["W", 3.991, 3.778, 17.527], ["W", 1.379, 3.779, 17.527], ["W", 2.693, 6.178, 17.527], ["W", 5.351, 6.187, 17.527], ["Rh", 5.348, 3.063, 19.713], ["Rh", 1.357, 0.78, 19.674], ["Rh", 4.026, 5.37, 19.698], ["Rh", 2.68, 3.044, 19.69], ["Rh", 3.978, 0.778, 19.68], ["Rh", 1.359, 5.368, 19.707], ["Rh", 4.013, 3.839, 21.962], ["Rh", 5.337, 1.53, 21.963], ["Rh", 2.695, 6.143, 21.964], ["Rh", 1.354, 3.84, 21.966], ["Rh", 2.669, 1.535, 21.951], ["Rh", 5.364, 6.143, 21.961], ["Rh", 2.685, 4.6, 24.172], ["Rh", 4.007, 2.296, 24.173], ["Rh", 5.326, -0.004, 24.172], ["Rh", 5.351, 4.599, 24.165], ["Rh", 1.335, 2.297, 24.172], ["Rh", 4.032, 6.9, 24.174]]}, "run_times": ["r²SCAN relaxation of a bulk crystal, in our DFT code, 2 runs (1 atoms): 4 to 5 s each on 8 vCPUs (AMD EPYC).", "r²SCAN relaxation of the bulk crystals on their common plane lattice, in our DFT code (1 atoms): 68 s on 16 vCPUs (Intel Xeon).", "search for the stack's forms with the learned potentials PET-MAD-XS and PET-MAD, 2 runs (65 atoms): 289 to 566 s each on 16 vCPUs (AMD EPYC).", "r²SCAN relaxation of the stack, in our DFT code, 6 runs (65 atoms): 366 to 1,359 s each on 16 vCPUs (Intel Xeon).", "r²SCAN single point, in our DFT code, 3 runs (30 to 65 atoms): 1,193 to 3,582 s each on 16 vCPUs (Intel Xeon).", "r²SCAN relaxation of one of the parted halves, in our DFT code, 2 runs (30 to 35 atoms): 107 to 135 s each on 16 vCPUs (Intel Xeon).", "PBEsol relaxation of a bulk crystal, in our DFT code (1 atoms): 9 s on 8 vCPUs (AMD EPYC).", "PBEsol single point, in our DFT code, 3 runs (30 to 65 atoms): 131 to 1,018 s each on 16 vCPUs (AMD EPYC, Intel Xeon).", "RPBE relaxation of a bulk crystal, in our DFT code (1 atoms): 6 s on 8 vCPUs (AMD EPYC).", "RPBE single point, in our DFT code, 3 runs (30 to 65 atoms): 130 to 1,323 s each on 16 vCPUs (AMD EPYC, Intel Xeon).", "r²SCAN transmission in our DFT code (125 atoms): 45 s on one H100.", "PBEsol transmission in our DFT code (125 atoms): 41 s on one H100.", "LAK transmission in our DFT code (125 atoms): 60 s on one H100."]}